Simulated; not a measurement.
{"formula": "CsYbCl3", "space_group": "Pm-3m", "property": "effective masses", "method": {"name": "r²SCAN+rVV10 without spin–orbit coupling or phonons, as the bare bands' conductivity masses, averaged over each edge's carriers at 300 K", "program": "The DFT code and BoltzTraP2 26.3.1"}, "notes": ["The distance to the next band is the least at one k-point, among the states within 0.1 eV of the edge.", "Spin–orbit coupling on its heavy atoms can change the masses markedly.", "Spin–orbit coupling splits a degenerate valence top, and in our tests on nine cubic crystals made the holes' density-of-states mass 1.8 times lighter.", "The remaining notes are on the crystal's structure and ground state.", "r²SCAN binds trivalent Yb too weakly, by about 0.6 eV for each Yb atom beyond its usual error, and divalent YbCl₂ by 0.4, in our tests against measurement.", "r²SCAN puts ytterbium's filled 4f states too high, so the real gap may be much wider than r²SCAN's.", "With spin–orbit coupling a gap in r²SCAN+rVV10 is usually too narrow, so it needn't be nearer the real one than the gap without."], "caution": "Some of these results are doubtful; see the notes after them.", "structure": {"cell": {"a": 5.361}, "sites": [["Cs", "1a", 0, 0, 0], ["Yb", "1b", 0.5, 0.5, 0.5], ["Cl", "3c", 0, 0.5, 0.5]], "relaxed_in": "r²SCAN+rVV10", "starting_structure": "a calculated one from the Materials Project"}, "values": {"electron_mass_mₑ": 0.38, "electron_density_of_states_mass_mₑ": 0.38, "effective_density_of_conduction_states_at_300_K_per_cm3": 5.8e+18, "conduction_bottom_at": "Γ", "distance_to_the_next_conduction_band_eV": 0.14, "hole_mass_mₑ": 24, "hole_density_of_states_mass_mₑ": 33, "effective_density_of_valence_states_at_300_K_per_cm3": 4.7e+21, "valence_top_at": "Γ", "distance_to_the_next_valence_band_eV": 0.0}, "ground_state": {"method": "r²SCAN+rVV10", "program": "dft", "energy_above_hull_meV_per_atom": 0, "magnetic_order": "none"}, "notes_on_the_results": {"notes": ["Three bands meet at the valence top.", "The gap of these bands, 1.02 eV, is well under HSE06's, 3.10, so their edges may be other states than the real ones, or have other shapes.", "r²SCAN+rVV10 puts ytterbium's filled 4f states too high, so the holes here may be theirs where a real crystal's aren't."], "on_the_method": {"known_error": "We have no test on bands as narrow as its holes', whose masses depend strongly on the functional, and whose real carriers often hop as small polarons."}}, "run_times": {"this_property": ["r²SCAN+rVV10 single point with band energies, 4 runs (5 atoms, 54 k-points): from 5 s (bands at 28 k-points) to 7 s (bands at 49 k-points) on 4 vCPUs (AMD EPYC), summing to 24 s.", "r²SCAN+rVV10 single point with band energies, 2 runs (5 atoms, 54 k-points, bands at 320 k-points): 7 s each on 16 vCPUs (AMD EPYC).", "BoltzTraP2, band interpolation and Boltzmann transport (5 atoms, 11 bands, 87 irreducible k-points): 12 s on 4 vCPUs (AMD EPYC).", "Together these used 6.1 vCPU-minutes."]}}